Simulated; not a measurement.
{"formula": "CaAl2O4", "space_group": "P2_1/m", "property": "point defect", "of": {"defect": "interstitial H"}, "method": {"name": "HSE06 supercell at one k-point, with the atoms held where r²SCAN left them after a search in PBEsol, and corrected for its size", "program": "VASP 6.6.1, with our DFT code for the band gap and the permittivities, and pydefect 0.10.1 for the correction", "known_error": "Hydrogen's levels were 0.09 eV from measured ones on average in eight semiconductors, though in wide gaps it came out deep where a shallow state is also seen."}, "notes": ["Charges from +1 to −1 were calculated, in a supercell of 112 atoms whose images lie 11.0 Å apart. There, at one mean-value k-point, away from Γ, VASP relaxed eleven defect structures with PBEsol, and then, with r²SCAN, the best at each charge that the defect held. A relaxation stops, often at its first step in the second functional, once it is predicted to gain under 4 meV more in the first or 8 meV in the second, and that gain is counted. One that runs out of steps may have up to 50 meV left. The size correction (after Kumagai and Oba) uses a static permittivity of 8.9 to 10.4 by axis.", "Only its likeliest places were calculated, so a lower one may have been missed. Only the nearest neighbours are listed, so longer bonds may be left out.", "The remaining notes are on the crystal's structure and ground state.", "The gap in r²SCAN is typically 20 to 30% too narrow, by our tests."], "caution": "Some of these results are doubtful; see the notes after them.", "structure": {"cell": {"a": 5.559, "b": 3.762, "c": 7.052, "beta": 101.4}, "sites": [["Ca", "2e", 0.2312, 0.25, 0.4282], ["Al", "2e", 0.3464, 0.25, 0.8712], ["Al", "2e", 0.8442, 0.25, 0.8877], ["O", "2e", 0.0424, 0.25, 0.6969], ["O", "2e", 0.1433, 0.25, 0.0746], ["O", "2e", 0.5568, 0.25, 0.6934], ["O", "2e", 0.6421, 0.25, 0.0715]], "relaxed_in": "r²SCAN", "starting_structure": "a calculated one from the Materials Project"}, "values": {"host_band_gap_eV": 6.88, "stable_charges": [1, -1], "transition_levels": [{"charges": "+1/-1", "above_valence_band_eV": 3.97, "below_conduction_band_eV": 2.91}]}, "ground_state": {"method": "r²SCAN", "program": "our DFT code", "energy_above_hull_meV_per_atom": 0, "magnetic_order": "none"}, "notes_on_the_results": {"notes": ["VASP then ran HSE06 on three of the defect's structures and on the perfect cell, with the atoms held. Those are the states that were stable in r²SCAN or might become so, and the hybrid hasn't tested any other charge. The valence-band top is the perfect cell's highest level, moved by r²SCAN's step from its k-point to the true top, and the gap of 6.9 eV is HSE06's by our DFT code.", "As the Fermi level rises through the gap, the defect's charge goes from +1 to −1. (+1/−1) lies 3.97 eV above the valence-band top and 2.91 eV below the conduction-band bottom. It takes more than one electron at once (negative U), and there the charge 0 lies 0.89 eV higher.", "Counting from the valence-band top, the study from r²SCAN's energies, in the same gap, has (+1/−1) at 3.91 eV.", "At a charge of +1, it has 1 O at 0.98 Å. At a charge of −1, it has 2 Ca at 2.09 Å and 5 O at 2.39 to 2.55 Å.", "HSE06 often makes so wide a gap too narrow, by a few tenths of an eV or, in the widest, by over 2 eV, so levels may lie further from one edge or both than is given, and one just inside the true gap may be missed."]}, "run_times": {"this_property": ["Our DFT code, r²SCAN single point (14 atoms, 60 k-points): 4 s on 4 vCPUs (AMD EPYC).", "Our DFT code, HSE06 single point with band energies (14 atoms, 36 k-points, bands at 4 k-points): 27 s on 16 vCPUs (AMD EPYC).", "Our DFT code, r²SCAN single point with band energies (14 atoms, 128 k-points, bands at 4 k-points): 10 s on 4 vCPUs (AMD EPYC).", "Our DFT code, r²SCAN DFPT Γ-point phonons, permittivity and Born charges with their ground state (14 atoms, 60 k-points, further k-points of its own for the field's response): 17 s on 16 vCPUs (AMD EPYC).", "pydefect, finite-size charge corrections, 13 runs: 2 to 3 s each on 4 vCPUs (AMD EPYC), summing to 28 s.", "Its runs, timed or not, include those on the perfect crystal, and the semilocal search for the defect's structures."]}}